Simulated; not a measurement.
{"series": "recombinative desorption, as the cover of the other sites changes (reaction: H* + H* → H₂(g); crystal: Si; face: (001)-2×1; at the two atoms of one dimer (Si–H and Sn–H))", "what_changes": "the cover of the other sites", "about": "These values are gathered from the members' own records, and the series may have further members that aren't given here. A pair of members is compared in the methods that have both. The methods disagree on it if two put it in opposite orders, each by more than any stated margin, and it's otherwise too close to tell if one is within that margin. Signs are counted likewise. A percentage is null where the mean size is within the margin. Agreement between methods doesn't show that they're right.", "quantities": [{"quantity": "the barrier from the lowest earlier minimum on the surface to the saddle, in eV", "methods_and_checks": [{"for": ["H"], "about": "Plane-wave PAW DFT on slabs in the DFT code, with no zero-point terms. A learned potential proposed the structures, r²SCAN+rVV10 converged them, and any other method is a single point on those. This sort of step missed our check against measurements. Against 6 measured barriers to the desorption of H₂ from Si, Ge and diamond, and of HCl and HBr from Ge, with zero-point terms added and the lowest of our mechanisms for each, r²SCAN+rVV10 was off by 0.33 eV on average (15% of their mean size), and too high in 4. On the same structures the error was 0.34 eV (15%) in HSE06-D3(BJ), 0.43 eV (19%) in rev-vdW-DF2, 0.49 eV (21%) in RPBE. Of 8 differences over 0.3 eV between those cases, r²SCAN+rVV10 had the right sign in 8, and was off by 0.63 eV (39%) on average. Most of the references rest on desorption peaks with an assumed prefactor, and are uncertain by about 15%. The largest misses, on diamond, are each for one mechanism. RPBE has no dispersion term, so can put a state that dispersion binds, as it does a large adsorbed molecule, far too high. The methods' agreement is therefore also counted without it. A value “on a cluster” is a hybrid's on the slab, corrected to the named method on a cluster that is cut from it, and so isn't independent of that hybrid's."}, {"for": ["none"], "about": "Plane-wave PAW DFT on slabs in the DFT code, with no zero-point terms. A learned potential proposed the structures, r²SCAN+rVV10 converged them, and any other method is a single point on those. This sort of step missed our check against measurements. Against 6 measured barriers to the desorption of H₂ from Si, Ge and diamond, and of HCl and HBr from Ge, with zero-point terms added and the lowest of our mechanisms for each, r²SCAN+rVV10 was off by 0.33 eV on average (15% of their mean size), and too high in 4. On the same structures the error was 0.34 eV (15%) in HSE06-D3(BJ), 0.43 eV (19%) in rev-vdW-DF2, 0.49 eV (21%) in RPBE. Of 8 differences over 0.3 eV between those cases, r²SCAN+rVV10 had the right sign in 8, and was off by 0.63 eV (39%) on average. Most of the references rest on desorption peaks with an assumed prefactor, and are uncertain by about 15%. The largest misses, on diamond, are each for one mechanism. RPBE has no dispersion term, so can put a state that dispersion binds, as it does a large adsorbed molecule, far too high. The methods' agreement is therefore also counted without it."}], "members": [{"member": "H", "note": "Its own record lists a doubt.", "r²SCAN+rVV10": 1.86, "CCSD(T) on a cluster": 2.05, "HSE06-D3(BJ)": 1.88, "rev-vdW-DF2": 1.65, "RPBE": 1.67, "ωB97M-V on a cluster": 2.08}, {"member": "none", "note": "Its own record lists a doubt.", "r²SCAN+rVV10": 1.59, "HSE06-D3(BJ)": 1.59, "rev-vdW-DF2": 1.38, "RPBE": 1.39}], "agreement": {"margin": 0.03, "all methods but CCSD(T) on a cluster and RPBE and ωB97M-V on a cluster": {"on_each_member's_sign": {"agree": 2, "disagree": 0}, "on_each_pair's_order": {"agree": 1, "disagree": 0}}, "all methods": {"on_each_member's_sign": {"agree": 2, "disagree": 0}, "on_each_pair's_order": {"agree": 1, "disagree": 0}}, "HSE06-D3(BJ) against r²SCAN+rVV10": {"on_each_member's_sign": {"agree": 2, "disagree": 0}, "on_each_pair's_order": {"agree": 1, "disagree": 0}, "mean_difference": 0.01, "mean_absolute_difference_as_percent_of_the_mean_size": 0.6, "mean_absolute_difference_in_changes_between_members_as_percent_of_their_mean_size": 7.4}, "rev-vdW-DF2 against r²SCAN+rVV10": {"on_each_member's_sign": {"agree": 2, "disagree": 0}, "on_each_pair's_order": {"agree": 1, "disagree": 0}, "mean_difference": -0.21, "mean_absolute_difference_as_percent_of_the_mean_size": 12.2, "mean_absolute_difference_in_changes_between_members_as_percent_of_their_mean_size": 0.0}, "RPBE against r²SCAN+rVV10": {"on_each_member's_sign": {"agree": 2, "disagree": 0}, "on_each_pair's_order": {"agree": 1, "disagree": 0}, "mean_difference": -0.195, "mean_absolute_difference_as_percent_of_the_mean_size": 11.3, "mean_absolute_difference_in_changes_between_members_as_percent_of_their_mean_size": 3.7}}}, {"quantity": "the largest rise on the whole way from the reactants to the products, any desorption included, in eV", "methods_and_checks": [{"for": ["H"], "about": "Plane-wave PAW DFT on slabs in the DFT code, with no zero-point terms. A learned potential proposed the structures, r²SCAN+rVV10 converged them, and any other method is a single point on those. This sort of step missed our check against measurements. Against 6 measured barriers to the desorption of H₂ from Si, Ge and diamond, and of HCl and HBr from Ge, with zero-point terms added and the lowest of our mechanisms for each, r²SCAN+rVV10 was off by 0.33 eV on average (15% of their mean size), and too high in 4. On the same structures the error was 0.34 eV (15%) in HSE06-D3(BJ), 0.43 eV (19%) in rev-vdW-DF2, 0.49 eV (21%) in RPBE. Of 8 differences over 0.3 eV between those cases, r²SCAN+rVV10 had the right sign in 8, and was off by 0.63 eV (39%) on average. Most of the references rest on desorption peaks with an assumed prefactor, and are uncertain by about 15%. The largest misses, on diamond, are each for one mechanism. RPBE has no dispersion term, so can put a state that dispersion binds, as it does a large adsorbed molecule, far too high. The methods' agreement is therefore also counted without it. A value “on a cluster” is a hybrid's on the slab, corrected to the named method on a cluster that is cut from it, and so isn't independent of that hybrid's."}, {"for": ["none"], "about": "Plane-wave PAW DFT on slabs in the DFT code, with no zero-point terms. A learned potential proposed the structures, r²SCAN+rVV10 converged them, and any other method is a single point on those. This sort of step missed our check against measurements. Against 6 measured barriers to the desorption of H₂ from Si, Ge and diamond, and of HCl and HBr from Ge, with zero-point terms added and the lowest of our mechanisms for each, r²SCAN+rVV10 was off by 0.33 eV on average (15% of their mean size), and too high in 4. On the same structures the error was 0.34 eV (15%) in HSE06-D3(BJ), 0.43 eV (19%) in rev-vdW-DF2, 0.49 eV (21%) in RPBE. Of 8 differences over 0.3 eV between those cases, r²SCAN+rVV10 had the right sign in 8, and was off by 0.63 eV (39%) on average. Most of the references rest on desorption peaks with an assumed prefactor, and are uncertain by about 15%. The largest misses, on diamond, are each for one mechanism. RPBE has no dispersion term, so can put a state that dispersion binds, as it does a large adsorbed molecule, far too high. The methods' agreement is therefore also counted without it."}], "members": [{"member": "H", "note": "Its own record lists a doubt.", "r²SCAN+rVV10": 1.86, "CCSD(T) on a cluster": 2.05, "HSE06-D3(BJ)": 1.88, "rev-vdW-DF2": 1.65, "RPBE": 1.67, "ωB97M-V on a cluster": 2.08}, {"member": "none", "note": "Its own record lists a doubt.", "r²SCAN+rVV10": 1.59, "HSE06-D3(BJ)": 1.59, "rev-vdW-DF2": 1.38, "RPBE": 1.39}], "agreement": {"margin": 0.03, "all methods but CCSD(T) on a cluster and RPBE and ωB97M-V on a cluster": {"on_each_member's_sign": {"agree": 2, "disagree": 0}, "on_each_pair's_order": {"agree": 1, "disagree": 0}}, "all methods": {"on_each_member's_sign": {"agree": 2, "disagree": 0}, "on_each_pair's_order": {"agree": 1, "disagree": 0}}, "HSE06-D3(BJ) against r²SCAN+rVV10": {"on_each_member's_sign": {"agree": 2, "disagree": 0}, "on_each_pair's_order": {"agree": 1, "disagree": 0}, "mean_difference": 0.01, "mean_absolute_difference_as_percent_of_the_mean_size": 0.6, "mean_absolute_difference_in_changes_between_members_as_percent_of_their_mean_size": 7.4}, "rev-vdW-DF2 against r²SCAN+rVV10": {"on_each_member's_sign": {"agree": 2, "disagree": 0}, "on_each_pair's_order": {"agree": 1, "disagree": 0}, "mean_difference": -0.21, "mean_absolute_difference_as_percent_of_the_mean_size": 12.2, "mean_absolute_difference_in_changes_between_members_as_percent_of_their_mean_size": 0.0}, "RPBE against r²SCAN+rVV10": {"on_each_member's_sign": {"agree": 2, "disagree": 0}, "on_each_pair's_order": {"agree": 1, "disagree": 0}, "mean_difference": -0.195, "mean_absolute_difference_as_percent_of_the_mean_size": 11.3, "mean_absolute_difference_in_changes_between_members_as_percent_of_their_mean_size": 3.7}}}, {"quantity": "the reaction energy, in eV", "methods_and_checks": [{"for": ["H"], "about": "Plane-wave PAW DFT on slabs in the DFT code, with no zero-point terms. A learned potential proposed the structures, r²SCAN+rVV10 converged them, and any other method is a single point on those. This sort of step missed our check against measurements. Against 6 measured barriers to the desorption of H₂ from Si, Ge and diamond, and of HCl and HBr from Ge, with zero-point terms added and the lowest of our mechanisms for each, r²SCAN+rVV10 was off by 0.33 eV on average (15% of their mean size), and too high in 4. On the same structures the error was 0.34 eV (15%) in HSE06-D3(BJ), 0.43 eV (19%) in rev-vdW-DF2, 0.49 eV (21%) in RPBE. Of 8 differences over 0.3 eV between those cases, r²SCAN+rVV10 had the right sign in 8, and was off by 0.63 eV (39%) on average. Most of the references rest on desorption peaks with an assumed prefactor, and are uncertain by about 15%. The largest misses, on diamond, are each for one mechanism. RPBE has no dispersion term, so can put a state that dispersion binds, as it does a large adsorbed molecule, far too high. The methods' agreement is therefore also counted without it. A value “on a cluster” is a hybrid's on the slab, corrected to the named method on a cluster that is cut from it, and so isn't independent of that hybrid's."}, {"for": ["none"], "about": "Plane-wave PAW DFT on slabs in the DFT code, with no zero-point terms. A learned potential proposed the structures, r²SCAN+rVV10 converged them, and any other method is a single point on those. This sort of step missed our check against measurements. Against 6 measured barriers to the desorption of H₂ from Si, Ge and diamond, and of HCl and HBr from Ge, with zero-point terms added and the lowest of our mechanisms for each, r²SCAN+rVV10 was off by 0.33 eV on average (15% of their mean size), and too high in 4. On the same structures the error was 0.34 eV (15%) in HSE06-D3(BJ), 0.43 eV (19%) in rev-vdW-DF2, 0.49 eV (21%) in RPBE. Of 8 differences over 0.3 eV between those cases, r²SCAN+rVV10 had the right sign in 8, and was off by 0.63 eV (39%) on average. Most of the references rest on desorption peaks with an assumed prefactor, and are uncertain by about 15%. The largest misses, on diamond, are each for one mechanism. RPBE has no dispersion term, so can put a state that dispersion binds, as it does a large adsorbed molecule, far too high. The methods' agreement is therefore also counted without it."}], "members": [{"member": "H", "note": "Its own record lists a doubt.", "r²SCAN+rVV10": 1.5, "CCSD(T) on a cluster": 1.49, "HSE06-D3(BJ)": 1.48, "rev-vdW-DF2": 1.17, "RPBE": 1.04, "ωB97M-V on a cluster": 1.62}, {"member": "none", "note": "Its own record lists a doubt.", "r²SCAN+rVV10": 1.28, "HSE06-D3(BJ)": 1.25, "rev-vdW-DF2": 0.96, "RPBE": 0.82}], "agreement": {"margin": 0.03, "all methods but CCSD(T) on a cluster and RPBE and ωB97M-V on a cluster": {"on_each_member's_sign": {"agree": 2, "disagree": 0}, "on_each_pair's_order": {"agree": 1, "disagree": 0}}, "all methods": {"on_each_member's_sign": {"agree": 2, "disagree": 0}, "on_each_pair's_order": {"agree": 1, "disagree": 0}}, "HSE06-D3(BJ) against r²SCAN+rVV10": {"on_each_member's_sign": {"agree": 2, "disagree": 0}, "on_each_pair's_order": {"agree": 1, "disagree": 0}, "mean_difference": -0.025, "mean_absolute_difference_as_percent_of_the_mean_size": 1.8, "mean_absolute_difference_in_changes_between_members_as_percent_of_their_mean_size": 4.5}, "rev-vdW-DF2 against r²SCAN+rVV10": {"on_each_member's_sign": {"agree": 2, "disagree": 0}, "on_each_pair's_order": {"agree": 1, "disagree": 0}, "mean_difference": -0.325, "mean_absolute_difference_as_percent_of_the_mean_size": 23.4, "mean_absolute_difference_in_changes_between_members_as_percent_of_their_mean_size": 4.5}, "RPBE against r²SCAN+rVV10": {"on_each_member's_sign": {"agree": 2, "disagree": 0}, "on_each_pair's_order": {"agree": 1, "disagree": 0}, "mean_difference": -0.46, "mean_absolute_difference_as_percent_of_the_mean_size": 33.1, "mean_absolute_difference_in_changes_between_members_as_percent_of_their_mean_size": 0.0}}}]}